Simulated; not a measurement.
{"formula": "Nb2V4W3", "space_group": "P-3m1", "property": "electric field gradients and quadrupole couplings", "method": {"name": "r²SCAN", "program": "dft", "known_error": "In our tests on 74 crystals, 83 quadrupole couplings of various elements lay typically 10% from the measured ones, and within 25% four times in five, though small ones can be far off."}, "notes": ["The gradients are for atoms at rest. Vzz is the tensor's principal value of largest size. A coupling is the size of eQVzz/h, for the isotope's tabulated quadrupole moment Q (Stone, IAEA, INDC(NDS)-0833, 2021). A site's number counts its element's sites in the structure's order.", "Spin–orbit coupling is left out, which can move the gradients at and beside W. In our tests it moved some heavy elements' by next to nothing, and Bi's in Bi₂Se₃ by over half.", "We haven't compared a gradient at W1 and W2 with measurement, so the known error doesn't cover it."], "caution": "Some of these results are doubtful; see the notes after them.", "structure": {"cell": {"a": 4.415, "c": 8.058}, "sites": [["Nb", "2d", "1/3", "2/3", 0.2168], ["V", "2c", 0, 0, 0.3343], ["V", "2d", "1/3", "2/3", 0.8871], ["W", "1a", 0, 0, 0], ["W", "2d", "1/3", "2/3", 0.5567]], "relaxed_in": "r²SCAN", "starting_structure": "a calculated one from the Alexandria database"}, "values": {"sites": {"Nb": {"Vzz_1e21_V_per_m2": -0.42, "asymmetry": 0.0, "Vzz_axis": "along c (along its bonds to V and W)", "isotope": "93Nb", "quadrupole_coupling_size_MHz": 3.22, "highest_NQR_line_MHz": 0.536}, "V1": {"Vzz_1e21_V_per_m2": -0.13, "asymmetry": 0.0, "isotope": "51V", "quadrupole_coupling_size_MHz": 0.166, "highest_NQR_line_MHz": 0.036}, "V2": {"Vzz_1e21_V_per_m2": 0.2, "asymmetry": 0.0, "isotope": "51V", "quadrupole_coupling_size_MHz": 0.255, "highest_NQR_line_MHz": 0.055}, "W1": {"Vzz_1e21_V_per_m2": 1.58, "asymmetry": 0.0}, "W2": {"Vzz_1e21_V_per_m2": 3.04, "asymmetry": 0.0}}}, "ground_state": {"method": "r²SCAN", "program": "dft", "energy_above_hull_meV_per_atom": 70, "magnetic_order": "none"}, "notes_on_the_results": {"notes": ["At Nb, a coarser mesh of k-points changes the gradient by 5%.", "By Löwdin's projections, Nb's d orbitals hold 4.51 electrons, and dxy + dx²−y² − (dxz + dyz)/2 − dz² is 0.00, with z along the axis of Vzz. These counts move charge from anions to cations, so they compare only between sites with like neighbours, and to about 0.03 electron. A positive imbalance makes Vzz more positive, but uneven p orbitals, which aren't counted, often outweigh it.", "At V1, V2, W1 and W2, a coarser mesh of k-points may change the gradient by up to a quarter, or by 0.04 × 10²¹ V/m² where it is small."]}, "run_times": {"this_property": ["r²SCAN single point with electric field gradients, 2 runs (9 atoms): 13 s (1,800 k-points) and 23 s (3,630 k-points) on 16 vCPUs.", "r²SCAN single point (9 atoms, 726 k-points): 22 s on 4 vCPUs (AMD EPYC).", "Together these used 11 vCPU-minutes."]}}